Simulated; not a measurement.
{"step": "H in the N vacancy → the vacancy + H on a nearby anion, in a cell of charge +2", "site": "a vacancy of N", "place": "0.8 Å into the Al₀.₂₅Ga₀.₇₅N from interface 2, the N face, (000-1), of Al₀.₂₅Ga₀.₇₅N under Si₃N₄", "stack": "Si₃N₄ on the polar faces of Al₀.₂₅Ga₀.₇₅N", "series": ["the reactions of one N vacancy (at N4, a vacancy of N) in a stack of Si₃N₄ on the polar faces of Al₀.₂₅Ga₀.₇₅N, by the reagent", "the step H in the N vacancy → the vacancy + H on a nearby anion, in a cell of charge +2, at the N vacancy of Al₀.₂₅Ga₀.₇₅N in a stack of Si₃N₄ on the polar faces of Al₀.₂₅Ga₀.₇₅N, by its depth at interface 2, the N face, (000-1), of Al₀.₂₅Ga₀.₇₅N under Si₃N₄"], "model": "The clean cell has 292 atoms and is 11.5 × 11.5 Å in the plane. It repeats 12 Å of Al₀.₂₅Ga₀.₇₅N and 11 Å of amorphous Si₃N₄, with no vacuum. In the plane the Al₀.₂₅Ga₀.₇₅N has r²SCAN's lattice constant of GaN (a = 3.184 Å). About a quarter of each plane's cations are Al, at random, but its band edges are an ordered alloy's. The film is one small network of about 3.0 g/cm³, which stands in for the glass. 10% of its atoms are H, which its band edges and permittivity leave out. Interface 1 has ten Ga–N and three Al–N bonds to the film. Interface 2 has seven N–Si bonds to the film, with three threefold N atoms left unbonded to it. Both faces' bonding was chosen by counting electrons, to fill every bond and to offset the crystal's polarisation. In r²SCAN the highest filled level, which lies mostly on N in the film, is 0.5 eV over the channel's valence edge. The cell has one twofold N atom, five fourfold N atoms and one fivefold Si atom. The cell has the bonds of a model of Si₃N₄ on the polar faces of GaN. That is one of 48 networks that were annealed by switching bonds under a model of springs, with 21 H atoms on chosen sorts of site. The learned potential PET-MAD relaxed the lowest, and r²SCAN chose among eight for a low energy, a clean gap, a small field in the channel and a usual density. The cell was aged until 47 anneals and pushes with PET-MAD proposed nothing that r²SCAN put 0.01 eV lower. r²SCAN then relaxed its atoms and its period. A real interface has many local structures, and this is only one.", "method": "Plane-wave PAW DFT in our DFT code, with waves that fade out about a cutoff of 510 eV and end at 561, the one k-point (¼, ¼, ¼) and 0.01 eV of Gaussian smearing. A model of springs sketched routes for this step, with its possible partners and the sides from which they meet. A learned potential followed those, and proposed 4 routes. The meta-GGA r²SCAN took a single point at each one's top, and relaxed the ends of each, with all atoms free in a fixed lattice. It ran a climbing-image nudged elastic band of five inner images on 2 of them, and the one with about the lowest top is given, with a preference for the named bonds and for low ends. That path dipped under an end, so it was run again from the dip. The screened hybrid HSE06 then relaxed that route's ends and band again. The values in the double range-separated hybrid HISS are single points on HSE06's structures. A charge's periodic images are removed by this study's own solution of Komsa and Pasquarello's model for layered dielectrics. A band edge is the bulk's in the same functional, lined up by the potential in its layer. Every functional's start, top and end were solved with a search for lower electronic states. This is one step at one site of one model, and another mechanism can be lower. The energies have no vibrations, tunnelling or temperature.", "known_errors": "Against 10 measured activation energies of H₂'s reaction with dangling bonds and of the H's loss, with zero-point terms, HSE06 was 0.35 eV off on average (16% of their size). That missed our marks, but beat predicting no change between like cases. The others' mean misses were: HISS 0.36 eV (17%), r²SCAN 0.39 eV (18%). At the Si and Ge of a channel, its barriers counted from H₂ in the gas were on average 0.33 eV too low (21%), and its energies to free an H atom 0.48 eV too high (18%). Some of the measured barriers count from H₂ dissolved in the oxide, which could move that first error by 0.1 eV (6%) either way. Those are all in Si, SiGe, SiC or SiO₂, and no other material's, passivant's or step's energy was checked. In 162 cases drawn at random, a wider search from another seed found a top over 0.1 eV lower in r²SCAN for 11, by up to 1.05 eV (65% of its barrier). In 124 cases, VASP's r²SCAN barrier on the same structures differed by 0.01 eV on average (0.9%).", "notes": ["The two paths differ in whether Ga18–Si188 changes, so some of the functionals' spread may come from that."], "conventions": "The reaction energy is the end's less the start's. Each is this route's own local minimum, with the reactants or the products side by side, and their lowest form can lie well under it. Atoms keep their numbers in the clean stack, but for added ones and the site's own H, which follow those, and z runs across the layers. Each near atom is given in one periodic image, so a bond may cross the cell's edge. An IAO charge is an atom's charge in our DFT code's intrinsic atomic orbitals. This thin cell's gap is wider than the bulk's, so it can hold a carrier on atoms that it would leave in a thick layer.", "bonds_in_HSE06": {"broken": ["Si188–H293"], "formed": ["N5–H293"]}, "barrier_eV": {"HSE06": 1.9, "HISS": 2.17, "r²SCAN": 1.82}, "reverse_barrier_eV": {"HSE06": 3.44, "HISS": 3.61, "r²SCAN": 3.29}, "reaction_energy_eV": {"HSE06": -1.54, "HISS": -1.44, "r²SCAN": -1.48}, "agreement_of_the_functionals": {"spread_of_the_barrier": "0.35 eV, or 18% of HSE06's barrier", "all_give_the_reaction_energy_one_sign": true}, "paths": {"HSE06": {"distance_along_it_angstrom": [0.0, 0.55, 1.17, 1.74, 2.35, 3.03, 3.62], "uncorrected_energy_eV": [0.0, 0.2, 1.01, 1.9, 0.03, -1.27, -1.55], "lengths_angstrom": {"N5–H293": [3.11, 2.74, 2.23, 1.66, 1.06, 1.02, 1.02], "Si188–H293": [1.62, 1.6, 1.61, 1.89, 2.39, 2.86, 3.25], "N259–H293": [2.59, 2.41, 2.19, 2.16, 2.3, 2.48, 2.84]}}, "r²SCAN": {"distance_along_it_angstrom": [0.0, 0.5, 1.17, 1.73, 2.38, 3.04, 3.58], "uncorrected_energy_eV": [0.0, 0.16, 1.03, 1.82, -0.08, -1.25, -1.48], "lengths_angstrom": {"N5–H293": [3.11, 2.76, 2.22, 1.68, 1.06, 1.03, 1.03], "Ga18–Si188": [3.2, 3.19, 3.15, 3.03, 2.94, 2.8, 2.74], "Si188–H293": [1.61, 1.59, 1.61, 1.88, 2.41, 2.89, 3.25], "N259–H293": [2.6, 2.44, 2.19, 2.16, 2.3, 2.5, 2.83]}}}, "hydrogen's_vibrations_in_r²SCAN": {"moving_atoms_with_all_others_held": ["H293"], "harmonic_modes_per_cm": {"start": [796, 850, 1527], "top": ["1276i", 812, 1469], "end": [912, 991, 3273]}, "zero_point_energy_to_add_eV": {"barrier": {"H": -0.055, "D": -0.039}, "reverse_barrier": {"H": -0.179, "D": -0.127}, "reaction_energy": {"H": 0.124, "D": 0.088}}}, "rates": {"about": "Estimates as (kT/h) exp(−barrier/kT), with any zero-point term above, and with no entropy or tunnelling. They are for atoms that already lie as at that end, so the supply of a reactant isn't in them. A barrier under 0.15 eV has none, nor has a path with no top between its ends, or an end that is held or that lies over a dip. The isotope ratio is from the harmonic partition functions of the modes above. An error of 0.1 eV is a factor of 18 at 125 °C, and of 6 at 400 °C.", "forward at 125 °C": {"log10_per_second": {"HSE06": -10.4, "HISS": -13.9, "r²SCAN": -9.4}, "spread_in_decades": 4.5, "rate_over_that_with_D_for_every_moving_H": 1.7}, "forward at 400 °C": {"log10_per_second": {"HSE06": -0.7, "HISS": -2.7, "r²SCAN": -0.1}, "spread_in_decades": 2.6, "rate_over_that_with_D_for_every_moving_H": 1.5}, "reverse at 125 °C": {"log10_per_second": {"HSE06": -28.4, "HISS": -30.5, "r²SCAN": -26.5}, "spread_in_decades": 4.0, "rate_over_that_with_D_for_every_moving_H": 4.7}, "reverse at 400 °C": {"log10_per_second": {"HSE06": -11.3, "HISS": -12.5, "r²SCAN": -10.1}, "spread_in_decades": 2.4, "rate_over_that_with_D_for_every_moving_H": 2.6}}, "electrons_in_HSE06": {"gap of Al₀.₂₅Ga₀.₇₅N, eV": 3.72, "start": {"iao_charges": {"H293": -0.19, "Si188": 1.37, "Ga18": 0.84, "Ga17": 0.86, "Ga20": 0.87, "N259": -1.09}, "localised orbitals over the valence edge of Al₀.₂₅Ga₀.₇₅N": [{"eV": 3.22, "spin": "both", "filling": 0.0, "largest_shares": {"H293": 0.18, "Ga20": 0.16, "Ga17": 0.09, "Si188": 0.06}}]}, "top": {"iao_charges": {"H293": 0.14, "Si188": 1.18, "Ga18": 0.71, "Ga17": 0.83, "Ga20": 0.83, "N259": -1.09}, "localised orbitals over the valence edge of Al₀.₂₅Ga₀.₇₅N": [{"eV": 2.33, "spin": "both", "filling": 0.0, "largest_shares": {"Ga17": 0.19, "H293": 0.14, "Ga20": 0.1, "N5": 0.08}}]}, "end": {"iao_charges": {"H293": 0.32, "Si188": 1.16, "Ga18": 0.61, "Ga17": 0.77, "Ga20": 0.82, "N259": -1.08}, "localised orbitals over the valence edge of Al₀.₂₅Ga₀.₇₅N": [{"eV": 3.05, "spin": "both", "filling": 0.0, "largest_shares": {"Ga20": 0.17, "Ga17": 0.14, "Si188": 0.11, "Ga18": 0.1}}]}}, "ends_in_HSE06": {"start": [{"atom": "H293", "bonds_angstrom": {"Si188": 1.62}}, {"atom": "Si188", "bonds_angstrom": {"H293": 1.62, "N249": 1.685, "N259": 1.733, "N274": 1.77}, "bond_angles_degrees": [101.1, 101.3, 106.7, 107.1, 107.2, 131.3]}, {"atom": "Ga18", "bonds_angstrom": {"N5": 1.819, "N33": 1.902, "N2": 1.938}, "bond_angles_degrees": [111.5, 112.2, 123.7]}, {"atom": "Ga17", "bonds_angstrom": {"N1": 1.81, "N32": 1.895, "N12": 1.916}, "bond_angles_degrees": [112.9, 115.1, 121.1]}, {"atom": "Ga20", "bonds_angstrom": {"N7": 1.819, "N35": 1.884, "N8": 1.9}, "bond_angles_degrees": [111.9, 120.0, 121.3]}, {"atom": "N259", "bonds_angstrom": {"Si188": 1.733, "Si167": 1.75, "Si195": 1.755}, "bond_angles_degrees": [101.2, 105.2, 151.2]}], "end": [{"atom": "H293", "bonds_angstrom": {"N5": 1.023}}, {"atom": "Si188", "bonds_angstrom": {"N249": 1.711, "N259": 1.771, "N274": 1.801}, "bond_angles_degrees": [103.0, 103.1, 125.1]}, {"atom": "Ga18", "bonds_angstrom": {"N33": 1.935, "N5": 1.975, "N2": 1.986}, "bond_angles_degrees": [102.9, 106.9, 111.8]}, {"atom": "Ga17", "bonds_angstrom": {"N1": 1.825, "N32": 1.915, "N12": 1.945}, "bond_angles_degrees": [109.6, 113.0, 117.6]}, {"atom": "Ga20", "bonds_angstrom": {"N7": 1.827, "N35": 1.895, "N8": 1.919}, "bond_angles_degrees": [110.3, 117.9, 119.4]}, {"atom": "N259", "bonds_angstrom": {"Si167": 1.756, "Si195": 1.757, "Si188": 1.771}, "bond_angles_degrees": [99.7, 110.2, 146.9]}]}, "near_atoms_in_HSE06_angstrom": {"start": {"H293": [0.1, -1.5, 0.42], "N5": [-0.36, 1.56, 0.75], "Ga18": [-1.07, -0.01, 1.32], "Si188": [0.14, -1.63, -1.19], "N259": [1.31, -0.42, -1.6], "Al23": [1.3, 2.01, 1.31], "N8": [2.64, 0.79, 0.62], "N274": [-1.58, -1.76, -1.57], "Si167": [2.58, 0.71, -1.15], "N2": [-2.75, -0.74, 0.66], "Ga20": [2.58, -0.96, 1.36], "N254": [-2.43, 0.78, -1.76], "N33": [-0.89, -0.21, 3.2], "Ga21": [-1.7, 2.82, 1.2], "H168": [2.25, 2.1, -1.5], "N249": [0.83, -3.13, -1.55], "Si195": [1.68, -0.68, -3.29], "Ga17": [-0.14, -3.63, 1.33], "N250": [0.49, -1.71, -3.79], "N1": [-1.84, -3.85, 0.74], "Si187": [-2.1, -2.46, -3.08], "N273": [2.2, 0.86, -3.84], "N248": [4.14, 0.26, -1.9], "N32": [0.03, -3.3, 3.19], "Si220": [0.55, -3.33, -3.26], "N235": [3.16, -1.56, -3.7]}, "top, those over 0.1 Å from the start": {"H293": [0.0, 0.0, 0.0], "N5": [-0.34, 1.44, 0.74], "Ga18": [-1.06, -0.2, 1.36], "Si188": [0.13, -1.53, -1.1]}, "end, those over 0.1 Å from the start": {"H293": [-0.4, 1.51, -0.36], "Ga18": [-0.87, -0.32, 1.2], "Si188": [0.13, -1.63, -1.0], "Ga20": [2.48, -1.01, 1.32], "Ga17": [-0.13, -3.5, 1.28]}}, "other_routes_in_r²SCAN": ["Its top lies 0.02 eV over the given one's."], "run_times": ["r²SCAN relaxation in our DFT code (292 atoms): 58 s on 16 vCPUs (AMD EPYC).", "r²SCAN single point with a search for lower states in our DFT code, 4 runs (292 atoms): 137 to 301 s each on 16 vCPUs (AMD EPYC, Intel Xeon 6975P-C).", "sketches of the reaction's routes from a model of springs: 6 s on 2 vCPUs (AMD EPYC).", "searches for saddles and their ends with a learned potential, and not DFT (292 atoms): 41 s on one shared H100.", "r²SCAN single point in our DFT code, 4 runs (292 atoms): 45 to 93 s each on 16 vCPUs (AMD EPYC 9R45, Intel Xeon).", "r²SCAN relaxation of a reaction's end in our DFT code, 10 runs (292 atoms): 65 to 314 s each on 16 vCPUs (AMD EPYC, AMD EPYC 9755, Intel Xeon, Intel Xeon 6975P-C).", "r²SCAN elastic band in our DFT code, 3 runs (292 atoms): 692 to 1,407 s each on 16 vCPUs (AMD EPYC, AMD EPYC 9755).", "HSE06 relaxation in our DFT code (292 atoms): 342 s on 16 vCPUs (AMD EPYC).", "HSE06 single point with a search for lower states in our DFT code (292 atoms): 37 s on one H200.", "HSE06 relaxation of a reaction's end in our DFT code, 2 runs (292 atoms): 437 to 680 s each on 16 vCPUs (AMD EPYC 9755, Intel Xeon 6975P-C).", "HSE06 elastic band in our DFT code (292 atoms): 2,111 s on 32 vCPUs (AMD EPYC).", "HSE06 single point with a search for lower states in our DFT code, 3 runs (292 atoms): 676 to 1,191 s each on 32 vCPUs (AMD EPYC, Intel Xeon).", "HISS single point with a search for lower states in our DFT code, 3 runs (292 atoms): 728 to 827 s each on 32 vCPUs (AMD EPYC).", "HISS single point with a search for lower states in our DFT code (292 atoms): 59 s on one H200.", "r²SCAN displacements of hydrogen in our DFT code, 3 runs (292 atoms): 177 to 343 s each on 16 vCPUs (AMD EPYC, Intel Xeon, Intel Xeon 6975P-C)."]}